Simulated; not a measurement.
{"formula": "C24H32CuN4O6", "space_group": "P-1", "property": "surface energy and band edges", "of": {"face": "(0 1 1)", "termination": "2 H (out of C2H3), with O at 0.49 Å, H (out of 3 H) at 1.08 Å, 2 H (out of 3 H) at 1.36 Å, 2 H at 1.71 Å, C at 1.81 Å, N at 2.09 Å, C2H (out of C2H3) at 2.43 Å and 2 C at 2.62 Å beneath it as cut"}, "method": {"name": "r²SCAN+rVV10 on a slab, with HSE06 for the band edges that are marked so", "program": "dft", "known_error": "Magnets with a gap are untested, and on ten faces of other crystals ionisation energies were on average 0.8 eV too low in r²SCAN and 0.4 eV off in HSE06, and up to 1.7 and 1.1 too low."}, "notes": ["The slab was started in the crystal's magnetic order, and no other was tried at the face.", "The band edges are the crystal's own, and leave out the face's states in the gap.", "Layers, chains or molecules can stay where the learned potential left them, with forces under the limit, so the outer atoms' moves are unsure.", "The moments are sizes, for each element's outermost atoms, however deep those lie. Each is within a sphere whose radius is about 0.4 of its atom's shortest bond, so a change in that bond at the face changes the value by that alone.", "The cut isn't flat, but goes round some atoms.", "The cut breaks only hydrogen bonds, 4.8 H···O (1.74 to 1.81 Å) per nm², for the two new faces together.", "The slab's atoms weren't shaken in DFT, so any distortion that orders the orbitals at the face may have been missed. In our tests with a U on six faces whose ions have a choice of orbitals, shaking lowered two surface energies, by 12 and 23%.", "The slab is bare and stoichiometric. A learned potential (PET-OMat) chose its cut and starting positions, from which r²SCAN+rVV10 relaxed it, with its middle held. A reconstruction may have been missed.", "The remaining notes are on the crystal's structure and ground state.", "r²SCAN binds monovalent Cu in oxides too weakly against divalent Cu and the metal, by about 0.1 eV for each Cu atom in our test against measurement. So it makes Cu₂O unstable against CuO and Cu, though the real one is stable.", "Without a U, the gap in r²SCAN+rVV10 of a compound with moments on an open d shell can be several times too narrow.", "r²SCAN+rVV10 can choose the wrong magnetic order, or give one to a crystal that really has none."], "caution": "Some of these results are doubtful; see the notes after them.", "structure": {"cell": {"a": 6.704, "b": 8.859, "c": 10.928, "alpha": 76.66, "beta": 75.77, "gamma": 71.54}, "sites": [["N", "2i", 0.0175, 0.7699, 0.0504], ["N", "2i", 0.1687, 0.5103, 0.112], ["H", "2i", 0.0103, 0.7174, 0.3305], ["H", "2i", 0.091, 0.745, 0.4628], ["H", "2i", 0.0723, 0.939, 0.573], ["H", "2i", 0.0861, 0.6946, 0.7356], ["H", "2i", 0.1493, 0.4143, 0.3912], ["H", "2i", 0.2292, 0.4414, 0.5247], ["H", "2i", 0.2795, 0.3996, 0.1291], ["H", "2i", 0.2983, 0.1152, 0.4531], ["H", "2i", 0.3285, 0.864, 0.6165], ["H", "2i", 0.296, 0.1277, 0.2019], ["H", "2i", 0.3538, 0.6699, 0.002], ["H", "2i", 0.3629, 0.134, 0.5948], ["H", "2i", 0.3474, 0.7082, 0.253], ["H", "2i", 0.4413, 0.1105, 0.8795], ["H", "2i", 0.4828, 0.5802, 0.6766], ["H", "2i", 0.5305, 0.1368, 0.19], ["Cu", "1a", 0, 0, 0], ["C", "2i", 0.0442, 0.2707, 0.5681], ["C", "2i", 0.0475, 0.4649, 0.8408], ["C", "2i", 0.0739, 0.9708, 0.7586], ["C", "2i", 0.0951, 0.4256, 0.4928], ["C", "2i", 0.143, 0.3004, 0.8807], ["C", "2i", 0.1646, 0.5694, 0.7669], ["C", "2i", 0.1811, 0.963, 0.6208], ["C", "2i", 0.1988, 0.6527, 0.0482], ["C", "2i", 0.235, 0.122, 0.5547], ["C", "2i", 0.3638, 0.2362, 0.8487], ["C", "2i", 0.3839, 0.504, 0.7345], ["C", "2i", 0.4813, 0.34, 0.7748], ["O", "2i", 0.1233, 0.0052, 0.2062], ["O", "2i", 0.1966, 0.9582, 0.8366], ["O", "2i", 0.3809, 0.2016, 0.196]], "relaxed_in": "r²SCAN+rVV10", "starting_structure": "a measured one from the Crystallography Open Database", "slab": {"atoms": 201, "thickness_A": 21.3, "surface_cell": {"a": 6.7, "b": 12.38, "gamma": 89.4}}}, "values": {"surface_energy_J_per_m2": 0.25, "ionisation_energy_eV": 4.66, "electron_affinity_eV": 2.78, "ionisation_energy_hse06_eV": 5.58, "electron_affinity_hse06_eV": 1.68, "gap_at_face_eV": 1.74, "filled_surface_states_above_valence_top_eV": 0.13, "tensile_surface_stress_averaged_over_directions_N_per_m": 0.1, "outer_atoms_move_out_from_slab_middle_A": {"H": {"least": -1.06, "greatest": 0.07}}, "moment_within_spheres_of_topmost_atoms_μB": {"Cu": 0.66}, "their_moment_within_spheres_in_the_crystal_μB": {"Cu": 0.66}}, "ground_state": {"method": "r²SCAN+rVV10", "program": "dft", "energy_above_hull_meV_per_atom": 126, "magnetic_order": "ferromagnetic", "kind_of_order_is_decided_in_this_method": false}, "notes_on_the_results": {"notes": ["Relaxing moves H atoms by up to 2.1 Å, so the values are of a face that has rearranged, and may no longer end as it was cut.", "Another cut of this face gives 0.19 J/m².", "The remaining notes are on the crystal's structure and ground state.", "Its volume ends 6% smaller than in the measured structure from which it began. The calculation leaves out thermal and zero-point expansion.", "The magnetic order is undecided, since the lowest states are too close to rank with confidence."]}, "run_times": {"this_property": ["The learned potential PET-OMat, first guess at the structure, which DFT may not use (67 atoms): 35 s on 4 vCPUs (AMD EPYC).", "The learned potential PET-OMat, screening and relaxations of candidate slabs, 6 runs: from 8 s (at most 96 atoms) to 22 min (at most 200 atoms, 8 faces) on 16 vCPUs, summing to 38 min.", "r²SCAN+rVV10 relaxation in a fixed cell, 8 runs (spin-polarised, cell with vacuum): from 2.0 min (201 atoms, 4 k-points, 8 steps) to 5.3 min (201 atoms, 6 k-points, 17 steps) on 16 vCPUs (AMD EPYC), summing to 32 min.", "r²SCAN+rVV10 single point, 15 runs (spin-polarised): from 18 s (67 atoms, 24 k-points) to 2.1 min (201 atoms, 6 k-points, cell with vacuum) on 16 vCPUs, summing to 13 min.", "r²SCAN+rVV10 single point with band energies, 5 runs (spin-polarised): from 14 s (67 atoms, 12 k-points, bands at 1 k-point) to 4.5 min (201 atoms, 6 k-points, bands at 17 k-points, cell with vacuum) on 16 vCPUs, summing to 14 min.", "HSE06 single point with band energies (67 atoms, 12 k-points, bands at 3 k-points, spin-polarised): 75 s on 16 vCPUs (AMD EPYC).", "HSE06 single point, 4 runs (134 atoms, spin-polarised, cell with vacuum): from 1.7 min (2 k-points) to 3.2 min (4 k-points) on 16 vCPUs (AMD EPYC), summing to 9.9 min.", "Together these used 29 vCPU-hours.", "These runs were for 4 cuts of its faces together."]}}